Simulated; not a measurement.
{"material": "amorphous SiO₂/largely crystalline HfO₂ with an oxide layer of 75% Sc and 25% Mo", "family": "dipole layers between amorphous silica and largely crystalline hafnia", "design": {"dopant": "Sc", "codopant": "Mo", "share": 25}, "added_cations_1e14_per_cm2": {"Mo": 1.81, "Sc": 5.44}, "method": "Learned potentials made this structure. NEP89 quenched the two films, and PET-MAD relaxed them, and then, with every mass set to 25 u, melted the middle of the stack at 5000 K, held it at 3200 K for 4.5 ps, cooled it to 1400 K in 9 ps and then to 100 K, and relaxed it. r²SCAN at 500 eV (PAW, Γ point, dipole correction) then relaxed it for up to 12 steps, towards 0.12 eV/Å. Atoms tagged 0 stayed where the potentials put them, and those tagged 2 moved as one body. The undoped stacks' and crystalline oxides' values were calculated beforehand in the DFT code, with the same PAW files. A threshold shift is the vacuum step of a blank, which is the same stack with a layer of HfO₂, less this stack's.", "check_against_measurements": "This method missed its check: for six elements, differences between mean shifts were 0.32 V off, where 0.25 was allowed and predicting no change gives 0.44. That supports a large change's direction, and not its size. The other quantities are unchecked. No measured shift was compared for Mo. Measured with Sc alone, in other stacks: −0.05 V for a whole film of its oxide, with fixed charge taken out (Adachi et al., ECS Transactions 11(4), 157, 2007).", "limits": "There is no silicon channel, gate metal or fixed charge, and the layer was put at the interface by hand. The potentials have no explicit long-range electrostatics. PET-MAD's energies favour large dipoles more than r²SCAN's do, so it probably exaggerates differences between layers. The slab's free faces can set its gap. The melt's height is fixed by an assumed volume for each oxide, which the added thickness mostly repeats.", "note": "This is one small glass. Its step scatters from glass to glass by 0.6 to 1.2 V, depending on the layer, so only the mean of many is a prediction. A state's shares are as the DFT code divides it among the atoms, and another division would give other shares.", "zero_of_the_shifts": "The blank only adds HfO₂ to HfO₂, which should shift nothing, yet its vacuum step lies 0.26 ± 0.05 V from that of the stack with no layer, for an unknown cause. So the zero of these shifts is unsure by about that much, and those from the blank were mostly more negative than the measured ones. This layer's mean shift is negative from the blank and positive from the stack with no layer, so the calculation doesn't show which way it moves a threshold.", "threshold_shift_of_all_cells_V": {"mean": -0.052, "standard_error": 0.078, "cells": 125, "mean_from_the_stack_with_no_layer": 0.204}, "r2SCAN": {"vacuum_step_hafnia_less_silica_eV": -2.18, "slab_gap_eV": 3.375, "highest_filled_state_shares": {"O": 0.96, "Si": 0.0, "Hf": 0.04, "Sc": 0.01, "Mo": 0.0}, "lowest_empty_state_shares": {"O": 0.41, "Si": 0.0, "Hf": 0.02, "Sc": 0.03, "Mo": 0.53}, "threshold_shift_V": 0.274, "largest_force_left_eV_per_angstrom": 0.206, "dopants": {"Mo": {"effective_coordination_number": 3.75, "oxygen_bond_angstrom": 1.77, "share_of_its_oxygens_on_Si": 0.12, "share_of_its_oxygens_on_Hf": 0.38}, "Sc": {"effective_coordination_number": 4.89, "oxygen_bond_angstrom": 2.061, "share_of_its_oxygens_on_Si": 0.44, "share_of_its_oxygens_on_Hf": 0.48}}, "Si_O_Si_bridges": 42, "oxygens_on_one_Si": 12, "O_O_bonds": 0}, "structure_from_the_learned_potentials": {"cell_angstrom": [10.5, 10.5, 29.0], "elements": "O O O O O Si O Si O O O O Si O Si O Si O Si O O O O Si O Si Si Si O Si O O O Si O Si Si O Si Si O O Si O O Si O Si O O O O O O O Si Si O O O O Si O O O O O O Si O O Si O Hf O O O O Hf Hf O O Hf O O Hf O O Hf O Hf O O O O O Hf O Hf O O O O O O O Hf O O O Hf Hf Hf O O Hf O Hf Hf O O O Hf Hf Hf O O O O O O Hf Hf Hf O O Hf O O O O O O Hf Sc O O O O O O Sc O Sc O O O O O O Sc Mo Mo O Sc O Sc", "tags": "00010111010101100110000000010110111000000010110111001100010111111011110112222121121122112121222212112222122121122112121222111122211211121111121211111111111111111111111", "positions_angstrom": [[1.98, 3.914, 7.802], [7.871, 2.614, 7.92], [5.545, 5.747, 6.424], [4.894, 8.243, 10.132], [4.013, 0.08, 5.844], [3.19, 3.677, 12.02], [3.482, 3.914, 10.424], [1.697, 5.802, 11.101], [9.98, 6.447, 5.042], [9.878, 8.261, 13.646], [4.756, 4.007, 8.192], [4.752, 0.065, 12.299], [0.583, 4.335, 8.532], [7.221, 9.4, 9.939], [4.7, 6.903, 10.993], [0.914, 9.46, 8.782], [7.845, 2.907, 6.305], [0.651, 3.694, 15.474], [1.846, 0.166, 9.383], [8.814, 4.104, 5.784], [8.344, 1.584, 5.47], [6.611, 7.559, 8.101], [1.002, 4.284, 5.388], [5.262, 9.753, 6.46], [1.362, 9.98, 6.268], [8.335, 0.04, 5.992], [10.143, 5.045, 5.883], [9.871, 7.158, 12.419], [5.351, 8.254, 5.837], [6.891, 4.704, 10.818], [9.438, 10.329, 11.575], [2.798, 0.661, 8.096], [10.184, 2.418, 12.278], [8.149, 9.265, 11.277], [3.074, 2.064, 12.172], [9.176, 7.733, 5.681], [5.084, 4.227, 6.622], [10.095, 8.07, 6.977], [2.203, 3.553, 6.214], [0.196, 9.522, 7.333], [6.27, 3.27, 6.054], [4.989, 9.603, 8.047], [3.829, 0.88, 11.284], [9.394, 0.018, 7.247], [8.641, 1.8, 10.271], [4.698, 3.201, 9.627], [2.123, 1.965, 5.909], [6.216, 1.248, 17.213], [7.41, 9.538, 12.712], [6.111, 3.354, 10.384], [6.756, 10.362, 6.331], [8.835, 9.25, 5.063], [3.149, 6.456, 10.852], [5.05, 7.293, 12.545], [10.26, 2.956, 8.704], [2.582, 0.539, 6.496], [6.294, 7.138, 6.554], [2.816, 10.284, 10.61], [7.734, 7.048, 5.873], [4.637, 1.126, 17.251], [8.272, 4.462, 9.905], [9.976, 1.36, 11.09], [5.829, 5.893, 10.385], [1.729, 4.506, 12.176], [0.775, 1.146, 10.139], [10.331, 5.324, 7.485], [4.46, 1.61, 9.94], [0.918, 5.208, 9.829], [8.692, 3.017, 9.228], [7.12, 4.884, 12.378], [3.7, 4.014, 5.806], [5.971, 8.734, 9.052], [7.622, 4.903, 16.813], [1.886, 7.236, 22.43], [5.383, 0.553, 23.958], [0.135, 0.866, 22.131], [5.382, 3.36, 23.896], [0.191, 9.266, 18.074], [8.886, 1.986, 22.425], [8.379, 6.092, 18.603], [1.809, 1.934, 20.274], [1.883, 0.553, 23.953], [3.415, 4.724, 20.11], [9.458, 4.249, 18.595], [5.387, 8.613, 23.904], [5.387, 7.237, 22.434], [9.468, 1.295, 17.243], [3.113, 10.163, 18.806], [3.636, 9.902, 23.529], [3.97, 3.324, 18.914], [0.137, 9.904, 23.527], [4.301, 6.373, 19.66], [3.635, 0.868, 22.138], [8.886, 5.801, 23.955], [5.381, 5.8, 23.957], [7.14, 8.645, 21.952], [0.528, 1.799, 16.135], [0.135, 6.12, 22.136], [0.553, 4.97, 17.328], [1.903, 6.107, 14.398], [1.884, 5.8, 23.951], [3.635, 6.12, 22.135], [1.882, 3.36, 23.89], [7.135, 6.121, 22.142], [6.904, 1.479, 15.756], [3.629, 3.39, 21.94], [0.133, 4.649, 23.52], [5.902, 1.655, 20.262], [0.135, 8.64, 21.949], [1.885, 7.683, 20.289], [0.011, 8.193, 19.715], [3.631, 4.65, 23.522], [5.384, 1.986, 22.428], [2.352, 8.543, 15.575], [1.182, 2.919, 17.956], [7.137, 9.903, 23.534], [1.49, 4.76, 19.814], [1.884, 1.985, 22.422], [8.938, 9.958, 17.585], [1.889, 8.611, 23.899], [8.884, 3.362, 23.894], [0.13, 3.391, 21.937], [8.825, 7.303, 15.224], [3.711, 8.322, 19.493], [0.237, 3.161, 19.812], [5.901, 3.98, 15.011], [7.133, 3.394, 21.942], [7.136, 0.871, 22.144], [8.887, 8.612, 23.907], [8.826, 7.139, 20.324], [9.936, 5.976, 16.076], [7.134, 4.651, 23.526], [6.881, 10.211, 20.207], [2.9, 1.672, 18.493], [8.62, 3.375, 14.708], [8.89, 0.554, 23.955], [7.187, 3.171, 19.732], [0.076, 0.838, 14.512], [5.519, 8.894, 20.046], [6.967, 7.013, 14.687], [6.898, 0.046, 18.084], [3.644, 8.644, 21.948], [8.884, 2.232, 20.306], [8.887, 7.239, 22.435], [5.714, 5.55, 13.61], [2.326, 5.908, 17.153], [6.964, 5.07, 19.572], [8.721, 9.333, 15.637], [8.799, 7.762, 11.327], [7.786, 7.604, 17.304], [5.206, 9.341, 15.336], [5.53, 9.164, 13.339], [4.237, 8.131, 17.515], [10.325, 3.96, 13.574], [6.754, 2.704, 17.796], [4.532, 6.484, 15.307], [10.409, 6.607, 18.482], [4.242, 4.439, 12.92], [2.216, 0.936, 16.655], [0.789, 6.993, 11.692], [5.879, 7.747, 16.342], [7.294, 3.441, 15.861], [2.788, 6.821, 15.644], [8.718, 9.687, 19.678], [9.233, 10.191, 13.872], [9.526, 5.831, 13.28], [3.588, 9.868, 16.633]]}, "structure_after_r2SCAN": {"cell_angstrom": [10.5, 10.5, 29.0], "elements": "O O O O O Si O Si O O O O Si O Si O Si O Si O O O O Si O Si Si Si O Si O O O Si O Si Si O Si Si O O Si O O Si O Si O O O O O O O Si Si O O O O Si O O O O O O Si O O Si O Hf O O O O Hf Hf O O Hf O O Hf O O Hf O Hf O O O O O Hf O Hf O O O O O O O Hf O O O Hf Hf Hf O O Hf O Hf Hf O O O Hf Hf Hf O O O O O O Hf Hf Hf O O Hf O O O O O O Hf Sc O O O O O O Sc O Sc O O O O O O Sc Mo Mo O Sc O Sc", "tags": "00010111010101100110000000010110111000000010110111001100010111111011110112222121121122112121222212112222122121122112121222111122211211121111121211111111111111111111111", "positions_angstrom": [[1.98, 3.914, 7.802], [7.871, 2.614, 7.92], [5.545, 5.747, 6.424], [5.028, 8.223, 10.217], [4.013, 0.08, 5.844], [3.218, 3.56, 11.957], [3.505, 3.803, 10.372], [1.796, 5.77, 11.048], [9.98, 6.447, 5.042], [9.86, 8.129, 13.528], [4.756, 4.007, 8.192], [4.764, -0.034, 12.294], [0.583, 4.335, 8.532], [7.289, 9.423, 9.864], [4.796, 6.798, 10.945], [0.914, 9.46, 8.782], [7.845, 2.907, 6.305], [1.035, 3.092, 15.197], [1.856, 0.15, 9.377], [8.814, 4.104, 5.784], [8.344, 1.584, 5.47], [6.611, 7.559, 8.101], [1.002, 4.284, 5.388], [5.262, 9.753, 6.46], [1.362, 9.98, 6.268], [8.335, 0.04, 5.992], [10.143, 5.045, 5.883], [9.984, 7.134, 12.243], [5.351, 8.254, 5.837], [6.976, 4.634, 10.698], [9.422, 10.324, 11.576], [2.798, 0.661, 8.096], [10.362, 2.364, 12.295], [8.242, 9.216, 11.178], [3.064, 1.955, 12.131], [9.176, 7.733, 5.681], [5.084, 4.227, 6.622], [10.095, 8.07, 6.977], [2.203, 3.553, 6.214], [0.196, 9.522, 7.333], [6.27, 3.27, 6.054], [4.989, 9.603, 8.047], [3.859, 0.787, 11.262], [9.394, 0.018, 7.247], [8.687, 1.844, 10.333], [4.74, 3.121, 9.584], [2.123, 1.965, 5.909], [6.622, 0.454, 16.791], [7.426, 9.292, 12.6], [6.177, 3.292, 10.284], [6.756, 10.362, 6.331], [8.835, 9.25, 5.063], [3.257, 6.366, 10.719], [5.112, 7.035, 12.531], [10.26, 2.956, 8.704], [2.582, 0.539, 6.496], [6.294, 7.138, 6.554], [2.842, 10.211, 10.571], [7.734, 7.048, 5.873], [5.04, 0.446, 16.936], [8.33, 4.477, 9.783], [10.021, 1.329, 11.126], [5.925, 5.829, 10.307], [1.823, 4.484, 12.13], [0.8, 1.126, 10.138], [10.331, 5.324, 7.485], [4.531, 1.528, 9.943], [0.923, 5.198, 9.833], [8.717, 2.989, 9.215], [7.285, 4.711, 12.245], [3.7, 4.014, 5.806], [6.006, 8.749, 9.045], [7.711, 4.256, 16.536], [2.113, 6.373, 22.073], [5.61, -0.31, 23.601], [0.362, 0.004, 21.774], [5.609, 2.497, 23.539], [0.647, 8.598, 17.864], [9.114, 1.123, 22.068], [8.66, 5.301, 18.264], [2.047, 1.113, 19.885], [2.11, -0.31, 23.596], [3.713, 4.081, 19.815], [9.894, 3.567, 18.113], [5.614, 7.75, 23.547], [5.614, 6.374, 22.078], [10.1, 0.805, 17.298], [3.463, 9.516, 18.525], [3.864, 9.039, 23.172], [4.426, 2.648, 18.73], [0.364, 9.041, 23.17], [4.73, 5.753, 19.562], [3.862, 0.005, 21.781], [9.113, 4.938, 23.598], [5.608, 4.937, 23.601], [7.367, 7.782, 21.596], [0.938, 1.227, 15.851], [0.362, 5.257, 21.779], [0.901, 4.352, 16.903], [2.215, 5.345, 14.664], [2.111, 4.937, 23.594], [3.862, 5.257, 21.778], [2.109, 2.498, 23.534], [7.362, 5.258, 21.786], [7.368, 0.684, 15.342], [3.856, 2.527, 21.584], [0.36, 3.786, 23.163], [6.088, 0.796, 19.933], [0.362, 7.778, 21.593], [2.15, 6.858, 19.954], [0.284, 7.402, 19.39], [3.858, 3.787, 23.165], [5.611, 1.123, 22.072], [2.672, 7.875, 15.416], [1.725, 2.415, 17.628], [7.364, 9.04, 23.177], [1.78, 3.967, 19.738], [2.111, 1.122, 22.065], [9.467, 9.478, 17.476], [2.116, 7.748, 23.542], [9.111, 2.499, 23.537], [0.357, 2.528, 21.58], [9.105, 6.795, 14.984], [3.95, 7.631, 19.232], [0.528, 2.392, 19.385], [6.156, 3.283, 14.591], [7.36, 2.531, 21.586], [7.363, 0.008, 21.787], [9.114, 7.75, 23.55], [9.112, 6.307, 19.985], [10.141, 5.205, 15.572], [7.361, 3.788, 23.17], [7.184, 9.436, 19.861], [3.303, 1.042, 18.209], [8.908, 2.867, 14.523], [9.117, -0.309, 23.598], [7.347, 2.332, 19.401], [0.099, 0.296, 14.408], [5.763, 8.245, 19.686], [7.246, 6.555, 14.501], [7.31, -0.663, 17.767], [3.871, 7.781, 21.591], [9.1, 1.488, 19.922], [9.114, 6.376, 22.078], [5.89, 5.196, 13.504], [2.691, 5.325, 17.279], [7.304, 4.223, 19.261], [8.928, 8.773, 15.69], [8.964, 7.743, 11.112], [8.036, 6.812, 17.084], [5.503, 8.821, 15.18], [5.551, 8.938, 13.168], [4.472, 7.415, 17.264], [10.544, 3.881, 13.57], [7.138, 1.92, 17.39], [4.918, 5.8, 15.314], [10.648, 5.963, 18.011], [4.329, 4.242, 12.839], [2.6, 0.323, 16.356], [0.98, 7.017, 11.662], [6.254, 7.196, 16.169], [7.507, 2.829, 15.545], [3.208, 6.207, 15.751], [9.082, 8.925, 19.438], [8.956, 9.957, 14.034], [9.682, 5.741, 13.039], [3.876, 9.233, 16.422]]}, "run_times": ["melt and quench of 2 cells with the learned potential PET-MAD, 64 runs (167 atoms): 2,486 to 5,265 s each on 4 vCPUs (AMD EPYC, Intel Xeon).", "r²SCAN relaxation, 127 runs (167 atoms): 100 to 968 s each on 16 vCPUs (AMD EPYC, Intel Xeon).", "HSE06 single point, 4 runs (167 atoms): 435 to 449 s each on 16 vCPUs (AMD EPYC)."]}